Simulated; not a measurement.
{"formula": "Ni2NbSn", "space_group": "Fm-3m", "property": "relaxed structure and ground state", "method": {"name": "r²SCANh", "program": "dft", "in_general": "The crystal is relaxed with density functional theory in a plane-wave PAW code, using r²SCANh, a hybrid of r²SCAN with a tenth of exact exchange, with spin. DFT starts from a learned potential's guess (PET-MAD or PET-OMat) where that lies near the starting structure, and from the starting structure too where the guess goes far. A few collinear magnetic orders are tried wherever a moment survives, and the relaxation keeps the starting symmetry unless such an order lowers it. All this is at 0 K, for perfectly ordered crystals, without zero-point energy, spin–orbit coupling, a Hubbard U or long-range dispersion forces. Here r²SCAN relaxes each crystal first and searches its magnetic orders. r²SCANh then relaxes it again on a coarser k-mesh, and its energy is corrected to the usual mesh by the change that r²SCAN shows between the two. That leaves an error of about 2 meV per atom in an insulator, and up to 20 in a metal. Where both functionals give a crystal no moments and a gap of over 0.15 eV, and r²SCAN shows that the coarser mesh displaces its structure, that is corrected in the same way.", "caveats": ["Elemental Ni's magnetic order and energy are in doubt, since its d orbitals have several states. In our tests in HSE06, a ferromagnet of lower symmetry lay 0.05 eV per atom below the cubic one that was compared."]}, "notes": ["r²SCANh began from r²SCAN's result, and ran on a coarser k-mesh. Its energy is corrected to the usual mesh by the change that r²SCAN shows between the two, which in a metal leaves it uncertain by 5 to 20 meV per atom.", "Elemental Ni's magnetic order and energy are in doubt, since its d orbitals have several states. In our tests in HSE06, a ferromagnet of lower symmetry lay 0.05 eV per atom below the cubic one that was compared."], "values": {"volume_Å3_per_atom": 14.39, "density_g_per_cm3": 9.49, "formation_energy_eV_per_atom": -0.239, "band_gap_eV": 0.0, "magnetic_order": "none"}, "structure": {"cell": {"a": 6.13}, "sites": [["Ni", "8c", 0.25, 0.25, 0.25], ["Nb", "4a", 0, 0, 0], ["Sn", "4b", 0.5, 0.5, 0.5]], "relaxed_in": "r²SCANh", "starting_structure": "a measured one from the Crystallography Open Database", "before_relaxation": {"space_group": "Fm-3m", "cell": {"a": 6.179}, "sites": [["Ni", "8c", 0.25, 0.25, 0.25], ["Nb", "4a", 0, 0, 0], ["Sn", "4b", 0.5, 0.5, 0.5]]}}, "measured": ["Measured at an unlisted temperature: a = 6.179 Å (Wernick et al., Materials Letters 2, 90, 1983; COD 1539316). The relaxed volume is 2.4% smaller."], "notes_on_the_results": {"notes": ["Relaxed Ni₂NbSn: space group Fm-3m, 4 atoms in the primitive cell, 14.39 Å³ per atom, 9.49 g/cm³", "Neighbours: Ni has 4 Sn at 2.65 Å, 4 Nb at 2.65 Å and 6 Ni at 3.06 Å. Nb has 8 Ni at 2.65 Å and 6 Sn at 3.06 Å. Sn has 8 Ni at 2.65 Å and 6 Nb at 3.06 Å.", "Formation energy: −0.239 eV per atom, from ferromagnetic fcc Ni (space group Fm-3m), bcc Nb (space group Im-3m) and grey Sn (space group Fd-3m).", "Magnetism: no moments. No lower state with moments came from a search in r²SCAN, or from a start with high spins in r²SCANh.", "r²SCAN had relaxed the crystal to 14.53 Å³ per atom.", "Band gap (r²SCANh): none, so it is a metal."]}, "run_times": {"this_calculation": ["r²SCAN single point, 9 runs: from 3 s (4 atoms, 7×7×7 k-mesh) to 11 s (8 atoms, 256 k-points, spin-polarised, light settings) on 4 vCPUs (Intel Xeon), summing to 61 s.", "r²SCAN relaxation, 2 runs (4 atoms): 8 s (9×9×9 k-mesh, 5 steps) and 17 s (15×15×15 k-mesh, 4 steps) on 4 vCPUs (Intel Xeon).", "r²SCANh single point, 3 runs (4 atoms, 7×7×7 k-mesh): from 12 s to 46 s (spin-polarised) on 16 vCPUs, summing to 92 s.", "r²SCANh relaxation (4 atoms, 7×7×7 k-mesh, 4 steps): 39 s on 16 vCPUs (AMD EPYC).", "Together these used 41 vCPU-minutes."]}}